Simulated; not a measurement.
{"formula": "Tl3YBi2Se6", "space_group": "C2/m", "property": "spin–orbit splittings at the band edges", "method": {"name": "r²SCAN with spin–orbit coupling", "program": "dft", "known_error": "In our tests on 11 semiconductors with no atom heavier than tellurium, r²SCAN's split-off energies were typically 5% under the measured ones (in Carrier and Wei, arXiv:cond-mat/0403409), while its gaps are usually too narrow, and its spin splittings have had only one test against measurement (Sakano et al., arXiv:1205.3005)."}, "notes": ["The bands, and so the gap, were made self-consistent with spin–orbit coupling, with no atom moved.", "The crystal has an inversion, which with time reversal keeps every level twofold, so no band's spins are split.", "Coordinates of k are in the reciprocal axes of the conventional cell.", "The remaining notes are on the crystal's structure and ground state.", "The ground state's two gaps alone don't show whether spin–orbit coupling has inverted the bands.", "Without spin–orbit coupling, the gap in r²SCAN+rVV10 of a compound of Pb, Bi or Po can be far wider than the real one, as it is in PbTe and Bi₂Te₃.", "With spin–orbit coupling a gap in r²SCAN+rVV10 is usually too narrow, unless the bands are inverted, so it needn't be nearer the real one than the gap without."], "caution": "Some of these results are doubtful; see the notes after them.", "values": {"r²SCAN_gap_without_the_coupling_eV": 1.02, "r²SCAN_gap_with_the_coupling_eV": 0.6, "valence_top_at": "zone-boundary point k = (0, 0, 0.5)", "conduction_bottom_at": "zone-boundary point k = (0, 1, 0)", "valence_spin_splitting_meV": 0, "valence_spin_splitting_coefficient_α_eV_Å": 0, "conduction_spin_splitting_meV": 0, "conduction_spin_splitting_coefficient_α_eV_Å": 0}, "structure": {"cell": {"a": 7.307, "b": 12.654, "c": 7.97, "beta": 107.79}, "sites": [["Tl", "2a", 0, 0, 0], ["Tl", "4g", 0, 0.3326, 0], ["Y", "2d", 0, 0.5, 0.5], ["Bi", "4h", 0, 0.1665, 0.5], ["Se", "4i", 0.2448, 0, 0.7134], ["Se", "8j", 0.2343, 0.3368, 0.7135]], "relaxed_in": "r²SCAN+rVV10", "starting_structure": "a calculated one from the Alexandria database"}, "ground_state": {"method": "r²SCAN+rVV10", "program": "dft", "energy_above_hull_meV_per_atom": 2, "magnetic_order": "none"}, "notes_on_the_results": {"notes": ["In so narrow a gap the coupling may have inverted the bands, which this calculation doesn't check.", "Without the coupling, neither edge is a threefold level that lies clear of the other bands, so no split-off energy is given."]}, "run_times": {"this_property": ["r²SCAN single point, 2 runs (12 atoms): 12 s (24 k-points) and 35 s (5×5×5 k-mesh) on 4 vCPUs (Intel Xeon).", "r²SCAN single point with band energies (12 atoms, 24 k-points, bands at 70 k-points): 6 s on 16 vCPUs (AMD EPYC).", "r²SCAN single point with band energies (12 atoms, 24 k-points, bands at 43 k-points): 34 s on 4 vCPUs (Intel Xeon).", "r²SCAN+SOC single point with band energies (12 atoms, 24 k-points, with a search for the band edges over many further k-points): 35 s on 16 vCPUs (Intel Xeon).", "Together these used 16 vCPU-minutes."]}}